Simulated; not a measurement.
{"formula": "CsTlWCl6", "space_group": "P312", "property": "altermagnetism and spin splitting", "method": {"name": "r²SCAN+U+rVV10 (U = 3 eV on W)", "program": "dft", "known_error": "Its classing of a given order agreed with a second analysis for all 137 antiferromagnets in our tests, so it is as sure as the calculated order and structure."}, "notes": ["These values belong to the calculated collinear order, which may well not be the real one, and another order would have others.", "In the calculated order, spins are opposed in all of the W–W pairs at 6.44 Å and in none at 7.57 Å. The real crystal's pattern can be another.", "The values leave out spin–orbit coupling.", "The remaining notes are on the crystal's structure and ground state.", "The magnetic orders were compared without spin–orbit coupling, which is strong on W, and can change which is lowest.", "r²SCAN+U+rVV10 can choose the wrong magnetic order, or give one to a crystal that really has none."], "caution": "The crystal's structure or ground state is in some doubt; see the notes after the results.", "values": {"is_altermagnet": false, "largest_spin_moment_within_a_sphere_μB": 1.27}, "structure": {"cell": {"a": 7.571, "c": 6.443}, "sites": [["Cs", "1a", 0, 0, 0], ["Tl", "1d", "1/3", "2/3", 0.5], ["W", "1f", "2/3", "1/3", 0.5], ["Cl", "6l", 0.4115, 0.0728, 0.7168]], "relaxed_in": "r²SCAN+U+rVV10 (U = 3 eV on W)", "starting_structure": "a calculated one from the Alexandria database"}, "ground_state": {"method": "r²SCAN+U+rVV10", "program": "dft", "energy_above_hull_meV_per_atom": 116, "magnetic_order": "antiferromagnetic", "kind_of_order_is_decided_in_this_method": false}, "notes_on_the_results": {"notes": ["It isn't an altermagnet, since a translation takes one spin's atoms to the other's, which makes the two spins' bands the same at every k-point. None of the orders that were searched is one.", "The remaining notes are on the crystal's structure and ground state.", "The magnetic order is undecided, since the lowest states are too close to rank with confidence.", "The gap depends on the order: in r²SCAN+U+rVV10 and on the same k-points, another state, with a net moment of 2.0 μB per formula unit, has a gap that is 0.15 eV narrower.", "The gap in r²SCAN+U+rVV10 may be too narrow, but a U on Mo or W can also open a gap in a crystal that is really a metal."]}}